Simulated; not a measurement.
{"subject": "A step of wet etching: the Si–O bond of Si(OH)₃–OSi(NH₂)₃, attacked in water by water, with 3 further water molecules", "context": "The cluster is a free molecule that stands for one site of silicon oxynitride, with no lattice to hold it. The etchant is met in rinses and every aqueous bath. Clusters and etchants are crossed systematically, so this needn't be a workable etch, and one step's rate isn't a film's etch rate.", "cluster_smiles": "N[Si](N)(N)[O:2][Si:1](O)(O)O", "etchant_smiles": "[OH2:3]", "numbered_atoms": "1 is the centre, 2 leaves it, and 3 or an atom like it attacks. Protons on N, O, S and halogens are free to move, so the names are of the starting forms.", "total_charge": 0, "method": {"search": "A learned potential (OrbMol-v2), with a correction for the solvent that we fitted to DFT, searched at random for the complexes, intermediates and saddles, with protons passing directly or by way of the other molecules. It kept only paths on which the named etchant breaks the named bond, though a water may bind the centre too, and which leave the cluster's other bonds whole. So an attack by another of the molecules, on another bond or on a capping group may be faster. Most of that search ran on a quicker network that we taught to copy the potential, which then refined the lowest. All structures are closed shells, so no path by way of radicals, or of the solid's own electrons and holes, was searched.", "structures_and_vibrations": "B3LYP-D4 in PySCF, in a C-PCM continuum of water with SMD's radii (but at least 2 Å for metals), then converged the lowest candidates, followed each saddle downhill to both its ends by relaxations in short steps, and gave the vibrations, by differences of its forces. Its basis is def2-SVP on H to F, and def2-TZVP on heavier atoms without the main groups' f functions, with diffuse functions on N, chalcogens and halogens. Every structure, vibration and energy here is from DFT or beyond. ", "energies": "Final energies are single points by PySCF, in the def2-TZVPD basis with density fitting, in SMD's continuum of water at 25 °C, with SMD18's radii for Br and I and at least 2 Å for each metal. Elements past Kr have def2's scalar-relativistic core potentials, and there is no other relativity, no spin–orbit coupling and no counterpoise correction. The second continuum is C-PCM, with 1.2 times the van der Waals radii (1.32 Å for H, and at least 2.4 Å for metals) and no surface tensions. The values in a vacuum are on the same structures. There most ions with two or more negative charges don't bind their last electrons, which only the basis holds in. CCSD(T) is a composite estimate of its basis limit in a vacuum, with ωB97M-V's solvation energy added: Hartree–Fock in quadruple zeta, MP2's correlation extrapolated from triple and quadruple zeta (both by PySCF), and Psi4's DLPNO-CCSD(T) less its local MP2 in triple zeta, with its normal cut-offs, but for a tight one on pairs and looser ones on triples. The bases are jun-cc-pV(n+d)Z for H, B to F and Al to Cl, cc-pwCVnZ for the d block, and aug-cc-pwCVnZ less its highest diffuse shell for the heavier p block, with core potentials from Cu on. The d block's outer cores and the heavier p block's d shells are correlated, and other cores are frozen. On 14 small reactions of ours, the local approximation was 0.014 eV (0.6% of their mean size) from canonical CCSD(T) on average, and at most 0.04 eV (3%), and bound every complex a little too weakly.", "charges_and_bond_orders": "Charges, Wiberg's bond orders (both in intrinsic atomic orbitals) and frontier levels are ωB97M-V's in SMD. Atoms are numbered by their lines in that point's own structure, and angles are in degrees.", "free_energies": "A free energy adds to each method's energy the zero-point and thermal terms of a rigid rotor and harmonic oscillator, with Grimme's free-rotor entropy for soft modes, at 1 mol/L. Each state is the lowest arrangement that was found for it, with no symmetry number or entropy of conformers, so values are for one bond. Changes of conformer and of hydrogen bonds, the moves of protons away from an intermediate's centre or within the reactants' and products' complexes, and a metal's uptake of water are all taken to be fast.", "barriers_and_rates": "The barrier is the largest rise in free energy along the path, from the separate reactants, their complex, or any intermediate that is reached before that rise's top. B3LYP-D4, with estimated thermal terms, judges which minima off the path are so reached. But where such a minimum seemed deep enough to raise the barrier, and its way in lay within about 30 kJ/mol of that top, ωB97M-V at 25 °C settles it for all methods. Every method's barrier is along the path that is lowest by ωB97M-V, which needn't be its own lowest. Rates are Eyring's, with no tunnelling or recrossing. The continuum is that of pure water at 25 °C at every temperature, which is a rough stand-in for a hot or concentrated bath, and its own entropy is counted in the energy. Bringing molecules together costs a gas's entropy here, so a barrier from the separate reactants probably grows too fast with temperature, by roughly 15 kJ/mol in 100 K, and these rates give no reliable activation energy."}, "known_errors": "These calculations missed their check against measurements, in every method. On 31 measured rates of molecules in water, ωB97M-V's barriers are 13 kJ/mol (17%) off on average, which is over a hundredfold in rate. It orders 49 of 53 clearly different pairs of molecules' rates rightly, but its differences are about as far off as the measured ones are large. Against 19 etch rates of Si, Ge and their compounds, each taken as one site's barrier, it's 27 kJ/mol (30%) off, and orders only 16 of 21 clear pairs rightly, so it doesn't predict selectivities. Its 22 activation energies are 30 kJ/mol (51%) too low on average. No molecule tested an oxidation, fluoride's attack on Si, or any bond of Si or Ge but Si–O, and nothing tested HfO₂, ZrO₂, a low-k film or any III–V compound but AlN. For Si–O bonds, ωB97M-V's barriers are 13 kJ/mol (19%) too high on average for four methylsiloxanes with H₃O⁺ and OH⁻, but 30 (30%) too low against six etch rates of silica. In our own tests, three new searches in place of the one, with an earlier and less thorough way of following them up, moved 102 barriers by 4 kJ/mol (6%) on average, 13 of them by over 10, and by at most 26. Converging and vibrating the structures again in a triple-zeta basis on every atom moved 21 smaller cases' barriers by 1.2 kJ/mol (1.4%) on average, and by at most 4. The forces leave out the grid's response. Adding it, on a finer grid, moved 34 structures' free energies by 0.3 kJ/mol on average (0.4% of a typical barrier), and by at most 3.", "separate_reactants": {"about": "The zero of every level is the cluster alone at 1 mol/L, and the etchant together with its waters at 13.8 mol/L, which is pure water's 55.3 shared among such clusters, each in the continuum.", "cluster": {"centre": "Si6", "centre's_charge": 1.95, "centre's_neighbours": [{"atoms": "Si6–O5", "group": "O(Si), which leaves", "length_ang": 1.632, "bond_order": 0.72, "charge": -1.03, "hydrogen_bonds_accepted": 0}, {"atoms": "Si6–O7", "group": "OH", "length_ang": 1.635, "bond_order": 0.75, "charge": -0.92, "hydrogen_bonds_accepted": 0, "angle_from_the_leaving_atom": 113}, {"atoms": "Si6–O8", "group": "OH", "length_ang": 1.639, "bond_order": 0.76, "charge": -0.94, "hydrogen_bonds_accepted": 0, "angle_from_the_leaving_atom": 107}, {"atoms": "Si6–O9", "group": "OH", "length_ang": 1.636, "bond_order": 0.75, "charge": -0.92, "hydrogen_bonds_accepted": 0, "angle_from_the_leaving_atom": 111}], "highest_filled_eV": -9.578, "lowest_empty_eV": 0.594}, "etchant_with_its_waters": {"molecules": "4 H₂O", "highest_filled_eV": -11.552}}, "mechanism": "associative: the centre takes a new group, and the bond breaks afterwards", "lowest_path_found": [{"point": "the reactants' complex", "molecules": "Si₂H₉N₃O₄ + 4 H₂O", "free_energy_at_25_C_kJ_per_mol": {"ωB97M-V": 1.8, "PBE0-D3(BJ)": -7.8, "r²SCAN-D4": -9.0, "LC-ωPBE-D3(BJ)": 0.8, "ωB97M-V in C-PCM": 2.7}, "energy_without_thermal_terms_by_ωB97M-V_kJ_per_mol": -59.8, "centre": "Si6", "centre's_charge": 1.94, "centre's_neighbours": [{"atoms": "Si6–O5", "group": "O(Si), which leaves", "length_ang": 1.624, "bond_order": 0.71, "charge": -1.01, "hydrogen_bonds_accepted": 0}, {"atoms": "Si6–O7", "group": "OH", "length_ang": 1.64, "bond_order": 0.75, "charge": -0.92, "hydrogen_bonds_accepted": 0, "angle_from_the_leaving_atom": 105}, {"atoms": "Si6–O8", "group": "OH", "length_ang": 1.641, "bond_order": 0.74, "charge": -0.93, "hydrogen_bonds_accepted": 1, "angle_from_the_leaving_atom": 110}, {"atoms": "Si6–O9", "group": "OH", "length_ang": 1.625, "bond_order": 0.78, "charge": -0.95, "hydrogen_bonds_accepted": 0, "angle_from_the_leaving_atom": 111}]}, {"point": "saddle 1", "what": "Between the two ends of its descents, Si6–O12 forms.", "unstable_mode_per_cm": "167i", "that_mode_mostly_changes": ["Si6–O12"], "free_energy_at_25_C_kJ_per_mol": {"ωB97M-V": 56.4, "PBE0-D3(BJ)": 56.3, "r²SCAN-D4": 52.5, "LC-ωPBE-D3(BJ)": 58.7, "ωB97M-V in C-PCM": 60.6}, "energy_without_thermal_terms_by_ωB97M-V_kJ_per_mol": -5.8, "note": "By ωB97M-V, with the thermal terms, it lies under a neighbouring minimum, and so is no barrier from that side.", "centre": "Si6", "centre's_charge": 1.9, "centre's_neighbours": [{"atoms": "Si6–O5", "group": "O(Si), which leaves", "length_ang": 1.627, "bond_order": 0.7, "charge": -1.01, "hydrogen_bonds_accepted": 0}, {"atoms": "Si6–O7", "group": "OH", "length_ang": 1.655, "bond_order": 0.73, "charge": -0.91, "hydrogen_bonds_accepted": 0, "angle_from_the_leaving_atom": 116}, {"atoms": "Si6–O8", "group": "OH", "length_ang": 1.699, "bond_order": 0.65, "charge": -0.9, "hydrogen_bonds_accepted": 1, "angle_from_the_leaving_atom": 97}, {"atoms": "Si6–O9", "group": "OH", "length_ang": 1.656, "bond_order": 0.73, "charge": -0.91, "hydrogen_bonds_accepted": 0, "angle_from_the_leaving_atom": 118}, {"atoms": "Si6–O12", "group": "OH₂", "length_ang": 2.272, "bond_order": 0.22, "charge": -0.76, "hydrogen_bonds_accepted": 0, "angle_from_the_leaving_atom": 84}]}, {"point": "intermediate 1", "what": "an adduct", "molecules": "Si₂H₁₁N₃O₅ + 3 H₂O", "free_energy_at_25_C_kJ_per_mol": {"ωB97M-V": 56.7, "PBE0-D3(BJ)": 54.1, "r²SCAN-D4": 49.8, "LC-ωPBE-D3(BJ)": 56.4, "ωB97M-V in C-PCM": 60.7}, "energy_without_thermal_terms_by_ωB97M-V_kJ_per_mol": -9.8, "centre": "Si6", "centre's_charge": 1.88, "centre's_neighbours": [{"atoms": "Si6–O5", "group": "O(Si), which leaves", "length_ang": 1.646, "bond_order": 0.67, "charge": -1.01, "hydrogen_bonds_accepted": 0}, {"atoms": "Si6–O7", "group": "OH", "length_ang": 1.67, "bond_order": 0.71, "charge": -0.92, "hydrogen_bonds_accepted": 0, "angle_from_the_leaving_atom": 117}, {"atoms": "Si6–O8", "group": "OH", "length_ang": 1.735, "bond_order": 0.6, "charge": -0.91, "hydrogen_bonds_accepted": 1, "angle_from_the_leaving_atom": 93}, {"atoms": "Si6–O9", "group": "OH", "length_ang": 1.671, "bond_order": 0.71, "charge": -0.92, "hydrogen_bonds_accepted": 0, "angle_from_the_leaving_atom": 119}, {"atoms": "Si6–O12", "group": "OH₂", "length_ang": 1.978, "bond_order": 0.35, "charge": -0.72, "hydrogen_bonds_accepted": 0, "angle_from_the_leaving_atom": 89}]}, {"point": "saddle 2", "what": "Between the two ends of its descents, H25 moves from O11 to N1 and H27 moves from O12 to O11.", "unstable_mode_per_cm": "519i", "that_mode_mostly_changes": ["N1–H25", "O11–H25"], "free_energy_at_25_C_kJ_per_mol": {"ωB97M-V": 77.2, "PBE0-D3(BJ)": 67.4, "r²SCAN-D4": 58.9, "LC-ωPBE-D3(BJ)": 71.9, "ωB97M-V in C-PCM": 83.5}, "energy_without_thermal_terms_by_ωB97M-V_kJ_per_mol": 16.7, "centre": "Si6", "centre's_charge": 1.87, "centre's_neighbours": [{"atoms": "Si6–O5", "group": "O(Si), which leaves", "length_ang": 1.674, "bond_order": 0.64, "charge": -1.02, "hydrogen_bonds_accepted": 0}, {"atoms": "Si6–O7", "group": "OH", "length_ang": 1.704, "bond_order": 0.65, "charge": -0.88, "hydrogen_bonds_accepted": 1, "angle_from_the_leaving_atom": 117}, {"atoms": "Si6–O8", "group": "OH", "length_ang": 1.689, "bond_order": 0.7, "charge": -0.92, "hydrogen_bonds_accepted": 0, "angle_from_the_leaving_atom": 117}, {"atoms": "Si6–O9", "group": "OH", "length_ang": 1.78, "bond_order": 0.56, "charge": -0.91, "hydrogen_bonds_accepted": 1, "angle_from_the_leaving_atom": 90}, {"atoms": "Si6–O12", "group": "OH", "length_ang": 1.798, "bond_order": 0.51, "charge": -0.87, "hydrogen_bonds_accepted": 1, "angle_from_the_leaving_atom": 93}], "other_changing_bonds": [{"atoms": "N1–H25", "length_ang": 1.406, "bond_order": 0.34}, {"atoms": "O11–H25", "length_ang": 1.136, "bond_order": 0.51}, {"atoms": "O11–H27", "length_ang": 1.051, "bond_order": 0.61}, {"atoms": "O12–H27", "length_ang": 1.469, "bond_order": 0.23}]}, {"point": "intermediate 2", "what": "an adduct", "molecules": "Si₂H₁₁N₃O₅ + 3 H₂O", "free_energy_at_25_C_kJ_per_mol": {"ωB97M-V": 33.4, "PBE0-D3(BJ)": 36.9, "r²SCAN-D4": 30.0, "LC-ωPBE-D3(BJ)": 33.3, "ωB97M-V in C-PCM": 39.2}, "energy_without_thermal_terms_by_ωB97M-V_kJ_per_mol": -30.3, "centre": "Si6", "centre's_charge": 1.86, "centre's_neighbours": [{"atoms": "Si6–O5", "group": "O(Si), which leaves", "length_ang": 1.809, "bond_order": 0.48, "charge": -1.0, "hydrogen_bonds_accepted": 1}, {"atoms": "Si6–O7", "group": "OH", "length_ang": 1.696, "bond_order": 0.66, "charge": -0.92, "hydrogen_bonds_accepted": 0, "angle_from_the_leaving_atom": 88}, {"atoms": "Si6–O8", "group": "OH", "length_ang": 1.754, "bond_order": 0.59, "charge": -0.97, "hydrogen_bonds_accepted": 0, "angle_from_the_leaving_atom": 177}, {"atoms": "Si6–O9", "group": "OH", "length_ang": 1.688, "bond_order": 0.69, "charge": -0.93, "hydrogen_bonds_accepted": 0, "angle_from_the_leaving_atom": 90}, {"atoms": "Si6–O13", "group": "OH", "length_ang": 1.697, "bond_order": 0.65, "charge": -0.89, "hydrogen_bonds_accepted": 1, "angle_from_the_leaving_atom": 87}]}, {"point": "saddle 3", "what": "Between the two ends of its descents, Si6–O5 breaks.", "unstable_mode_per_cm": "165i", "that_mode_mostly_changes": ["O5–Si6"], "free_energy_at_25_C_kJ_per_mol": {"ωB97M-V": 53.0, "PBE0-D3(BJ)": 52.1, "r²SCAN-D4": 46.6, "LC-ωPBE-D3(BJ)": 52.4, "ωB97M-V in C-PCM": 63.0}, "energy_without_thermal_terms_by_ωB97M-V_kJ_per_mol": -8.1, "centre": "Si6", "centre's_charge": 1.88, "centre's_neighbours": [{"atoms": "Si6–O5", "group": "O(Si), which leaves", "length_ang": 2.218, "bond_order": 0.26, "charge": -1.04, "hydrogen_bonds_accepted": 1}, {"atoms": "Si6–O7", "group": "OH", "length_ang": 1.66, "bond_order": 0.72, "charge": -0.92, "hydrogen_bonds_accepted": 0, "angle_from_the_leaving_atom": 82}, {"atoms": "Si6–O8", "group": "OH", "length_ang": 1.689, "bond_order": 0.65, "charge": -0.95, "hydrogen_bonds_accepted": 0, "angle_from_the_leaving_atom": 174}, {"atoms": "Si6–O9", "group": "OH", "length_ang": 1.662, "bond_order": 0.72, "charge": -0.92, "hydrogen_bonds_accepted": 0, "angle_from_the_leaving_atom": 81}, {"atoms": "Si6–O10", "group": "OH", "length_ang": 1.663, "bond_order": 0.71, "charge": -0.91, "hydrogen_bonds_accepted": 1, "angle_from_the_leaving_atom": 87}]}, {"point": "the products' complex", "molecules": "SiH₇N₃O + SiH₄O₄ + 3 H₂O", "free_energy_at_25_C_kJ_per_mol": {"ωB97M-V": 15.9, "PBE0-D3(BJ)": 7.0, "r²SCAN-D4": 5.2, "LC-ωPBE-D3(BJ)": 16.2, "ωB97M-V in C-PCM": 18.0}, "energy_without_thermal_terms_by_ωB97M-V_kJ_per_mol": -42.6, "centre": "Si6", "centre's_charge": 1.93, "centre's_neighbours": [{"atoms": "Si6–O5", "group": "OH(Si), which leaves", "length_ang": 3.624, "bond_order": 0, "charge": -0.9, "hydrogen_bonds_accepted": 1}, {"atoms": "Si6–O7", "group": "OH", "length_ang": 1.634, "bond_order": 0.76, "charge": -0.94, "hydrogen_bonds_accepted": 0}, {"atoms": "Si6–O8", "group": "OH", "length_ang": 1.642, "bond_order": 0.74, "charge": -0.92, "hydrogen_bonds_accepted": 0}, {"atoms": "Si6–O9", "group": "OH", "length_ang": 1.636, "bond_order": 0.75, "charge": -0.94, "hydrogen_bonds_accepted": 1}, {"atoms": "Si6–O10", "group": "OH", "length_ang": 1.633, "bond_order": 0.76, "charge": -0.94, "hydrogen_bonds_accepted": 0}]}], "barrier": {"at_25_C_kJ_per_mol": {"ωB97M-V": 77.2, "PBE0-D3(BJ)": 75.3, "r²SCAN-D4": 67.9, "LC-ωPBE-D3(BJ)": 71.9, "ωB97M-V in C-PCM": 83.5}, "range_over_the_methods_kJ_per_mol": 15.6, "that_range_as_percent_of_ωB97M-V's_barrier": 20, "by_ωB97M-V_it_runs": "from the separate reactants to saddle 2", "its_parts_by_ωB97M-V_kJ_per_mol": {"energy_in_a_vacuum": 23.8, "the_continuum": -7.1, "zero_point_energy": 8.2, "thermal_enthalpy": -6.9, "minus_T_times_entropy": 59.1}, "the_same_rise_by_the_structures'_B3LYP-D4_kJ_per_mol": 71.5}, "rates": [{"celsius": 25, "barrier_by_ωB97M-V_kJ_per_mol": 77.2, "log10_of_the_rate_per_second_in_pure_water": {"ωB97M-V": -0.7, "PBE0-D3(BJ)": -0.4, "r²SCAN-D4": 0.9, "LC-ωPBE-D3(BJ)": 0.2, "ωB97M-V in C-PCM": -1.8}}, {"celsius": 80, "barrier_by_ωB97M-V_kJ_per_mol": 88.4, "log10_of_the_rate_per_second_in_pure_water": {"ωB97M-V": -0.2, "PBE0-D3(BJ)": 1.2, "r²SCAN-D4": 2.5, "LC-ωPBE-D3(BJ)": 0.6, "ωB97M-V in C-PCM": -1.2}}, {"celsius": 160, "barrier_by_ωB97M-V_kJ_per_mol": 105.0, "log10_of_the_rate_per_second_in_pure_water": {"ωB97M-V": 0.3, "PBE0-D3(BJ)": 1.5, "r²SCAN-D4": 2.5, "LC-ωPBE-D3(BJ)": 0.9, "ωB97M-V in C-PCM": -0.5}}], "another_path": {"mechanism": "associative: the centre takes a new group, and the bond breaks afterwards", "points": ["the reactants' complex", {"point": "saddle 4", "what": "Between the two ends of its descents, Si6–O12 forms, H25 moves from O11 to N1 and H27 moves from O12 to O11.", "unstable_mode_per_cm": "463i", "that_mode_mostly_changes": ["N1–H25", "O11–H25"], "free_energy_at_25_C_kJ_per_mol": {"ωB97M-V": 81.2, "PBE0-D3(BJ)": 71.1, "r²SCAN-D4": 62.7, "LC-ωPBE-D3(BJ)": 75.5, "ωB97M-V in C-PCM": 90.2}, "energy_without_thermal_terms_by_ωB97M-V_kJ_per_mol": 18.1, "centre": "Si6", "centre's_charge": 1.87, "centre's_neighbours": [{"atoms": "Si6–O5", "group": "O(Si), which leaves", "length_ang": 1.675, "bond_order": 0.64, "charge": -1.02, "hydrogen_bonds_accepted": 0}, {"atoms": "Si6–O7", "group": "OH", "length_ang": 1.701, "bond_order": 0.65, "charge": -0.89, "hydrogen_bonds_accepted": 1, "angle_from_the_leaving_atom": 118}, {"atoms": "Si6–O8", "group": "OH", "length_ang": 1.687, "bond_order": 0.7, "charge": -0.92, "hydrogen_bonds_accepted": 0, "angle_from_the_leaving_atom": 119}, {"atoms": "Si6–O9", "group": "OH", "length_ang": 1.767, "bond_order": 0.56, "charge": -0.91, "hydrogen_bonds_accepted": 1, "angle_from_the_leaving_atom": 91}, {"atoms": "Si6–O12", "group": "OH", "length_ang": 1.818, "bond_order": 0.51, "charge": -0.87, "hydrogen_bonds_accepted": 1, "angle_from_the_leaving_atom": 91}], "other_changing_bonds": [{"atoms": "N1–H25", "length_ang": 1.416, "bond_order": 0.33}, {"atoms": "O11–H25", "length_ang": 1.13, "bond_order": 0.52}, {"atoms": "O11–H27", "length_ang": 1.049, "bond_order": 0.62}, {"atoms": "O12–H27", "length_ang": 1.483, "bond_order": 0.22}]}, "intermediate 2", "saddle 3", "the products' complex"], "barrier_at_25_C_kJ_per_mol": {"ωB97M-V": 81.2, "PBE0-D3(BJ)": 78.9, "r²SCAN-D4": 71.7, "LC-ωPBE-D3(BJ)": 75.5, "ωB97M-V in C-PCM": 90.2}}, "net_reaction": {"about": "That bond's reaction with the neutral reagent, between separate molecules in the continuum with no explicit water, each at 1 mol/L but for water, which is pure. Against eight measured equilibria, ωB97M-V's net reactions are 28 kJ/mol (109%) too favourable for the four in which HF replaces a borate's OH, and 6 (47%) off on average for the rest.", "smiles": "N[Si](N)(N)O[Si](O)(O)O + O >> N[Si](N)(N)O + O[Si](O)(O)O", "free_energy_at_25_C_kJ_per_mol": {"ωB97M-V": 6.0, "PBE0-D3(BJ)": 9.6, "r²SCAN-D4": 7.6, "LC-ωPBE-D3(BJ)": 9.6, "CCSD(T)": 6.3, "ωB97M-V in C-PCM": 5.4}, "energy_without_thermal_terms_by_ωB97M-V_kJ_per_mol": 28.8}, "starts_in_the_search": 10165, "series": ["Si(OH)₃ bound to another Si through O, in which what changes is the group that leaves", "Si(OH)₃–OSi(NH₂)₃ with each etchant"], "structures_ang": {"the separate cluster": ["N -0.229 -0.606 -2.475", "Si -0.112 0.302 -1.038", "N 0.829 1.681 -1.358", "N -1.522 0.916 -0.222", "O 0.503 -0.795 0.056", "Si 0.556 -0.918 1.683", "O 2.072 -0.787 2.280", "O -0.428 0.244 2.290", "O 0.147 -2.424 2.173", "H -0.582 -0.177 -3.327", "H -0.462 -1.596 -2.439", "H 1.677 1.617 -1.917", "H 0.871 2.460 -0.706", "H -1.877 1.817 -0.541", "H -2.312 0.276 -0.131", "H 2.533 0.060 2.184", "H -0.942 0.701 1.571", "H -0.721 -2.770 1.918"], "the reactants' complex": ["N 1.780 -0.388 -0.712", "Si 0.195 -0.994 -0.987", "N 0.222 -2.635 -0.444", "N -0.225 -0.558 -2.602", "O -0.988 -0.293 -0.096", "Si -1.558 0.270 1.316", "O -2.902 -0.616 1.629", "O -0.424 0.103 2.490", "O -1.962 1.839 1.200", "O 0.051 2.281 -2.609", "O 1.789 1.591 1.367", "O -0.017 3.223 0.006", "O 0.749 -2.318 2.333", "H 2.470 -1.016 -0.302", "H 2.215 0.175 -1.443", "H -0.677 -3.120 -0.411", "H 0.912 -3.255 -0.869", "H 0.374 -0.912 -3.349", "H -1.201 -0.684 -2.875", "H -3.365 -0.476 2.468", "H 0.013 -0.792 2.540", "H -1.287 2.432 0.757", "H -0.066 1.295 -2.650", "H -0.689 2.642 -3.119", "H 1.139 1.196 1.981", "H 1.841 0.915 0.645", "H 0.719 2.750 0.462", "H 0.008 2.892 -0.925", "H 0.599 -2.534 1.373", "H 0.284 -3.011 2.825"], "saddle 1": ["N 1.960 -0.880 0.147", "Si 0.459 -1.059 -0.686", "N -0.162 -2.669 -0.674", "N 0.687 -0.448 -2.286", "O -0.657 -0.177 0.107", "Si -1.182 0.808 1.291", "O -2.505 1.732 0.925", "O -1.879 -0.388 2.276", "O -0.054 1.450 2.319", "O -1.078 1.752 -2.519", "O 2.435 1.912 0.077", "O -0.266 2.452 0.019", "O -0.769 -2.961 2.148", "H 1.967 -1.104 1.143", "H 2.779 -1.308 -0.288", "H 0.437 -3.399 -1.061", "H -1.111 -2.802 -1.029", "H 1.530 0.098 -2.468", "H 0.535 -1.095 -3.059", "H -3.340 1.344 1.228", "H -2.271 -0.097 3.112", "H 0.035 0.964 3.153", "H -0.763 2.298 -3.254", "H -0.492 0.947 -2.523", "H 2.905 2.103 -0.749", "H 2.349 0.920 0.100", "H 0.715 2.336 0.001", "H -0.561 2.310 -0.913", "H -0.526 -2.967 1.192", "H -1.178 -2.076 2.270"], "intermediate 1": ["N 1.980 -0.872 0.052", "Si 0.447 -1.093 -0.717", "N -0.136 -2.715 -0.639", "N 0.629 -0.503 -2.336", "O -0.659 -0.219 0.086", "Si -1.147 0.882 1.208", "O -2.533 1.747 0.861", "O -1.904 -0.323 2.202", "O -0.050 1.416 2.349", "O -0.956 1.828 -2.425", "O 2.347 1.919 0.095", "O -0.302 2.302 0.121", "O -0.694 -2.823 2.220", "H 2.027 -1.103 1.046", "H 2.787 -1.288 -0.414", "H 0.462 -3.444 -1.032", "H -1.096 -2.880 -0.946", "H 1.520 -0.065 -2.575", "H 0.359 -1.130 -3.094", "H -3.335 1.314 1.187", "H -2.300 -0.005 3.026", "H -0.055 0.885 3.159", "H -0.568 2.429 -3.079", "H -0.418 0.990 -2.486", "H 2.749 2.198 -0.742", "H 2.319 0.923 0.054", "H 0.696 2.238 0.116", "H -0.576 2.235 -0.838", "H -0.461 -2.904 1.266", "H -1.135 -1.943 2.274"], "saddle 2": ["N 0.541 -0.019 -2.450", "Si -0.369 -0.868 -1.185", "N 0.764 -1.957 -0.537", "N -1.743 -1.780 -1.664", "O -0.927 0.332 -0.247", "Si -0.658 1.139 1.194", "O 0.790 0.781 2.018", "O -1.785 2.317 1.640", "O -1.531 -0.131 2.084", "O -2.649 -2.402 1.064", "O 2.016 1.646 -1.230", "O 0.278 2.453 0.399", "O 3.155 0.280 0.734", "H 1.058 -0.634 -3.083", "H -0.043 0.588 -3.034", "H 0.466 -2.655 0.141", "H 1.716 -1.651 -0.343", "H -2.575 -1.270 -1.958", "H -1.598 -2.580 -2.279", "H 0.685 0.009 2.593", "H -2.557 1.944 2.089", "H -1.619 0.012 3.037", "H -2.412 -2.324 0.114", "H -2.265 -1.583 1.465", "H 1.420 0.881 -1.821", "H 3.885 0.717 1.199", "H 1.302 2.054 -0.575", "H -0.300 3.098 -0.032", "H 2.345 0.470 1.273", "H 2.610 1.131 -0.608"], "intermediate 2": ["N -3.055 0.410 0.191", "Si -1.385 0.699 0.134", "N -1.056 2.117 0.992", "N -1.072 0.945 -1.673", "O -0.303 -0.429 0.516", "Si 0.080 -2.083 -0.109", "O -1.207 -1.913 -1.199", "O 0.547 -3.663 -0.711", "O -0.218 -2.718 1.427", "O 1.760 1.016 -1.700", "O 1.684 0.432 2.179", "O 2.440 2.513 0.561", "O 1.599 -1.472 -0.554", "H -3.557 0.533 1.068", "H -3.478 -0.324 -0.373", "H -0.109 2.377 1.254", "H -1.677 2.920 0.951", "H -1.591 1.725 -2.089", "H -1.313 0.084 -2.183", "H -1.282 -2.665 -1.803", "H -0.006 -4.384 -0.381", "H -0.548 -2.049 2.042", "H -0.047 1.102 -1.824", "H 2.033 1.602 -0.957", "H 1.254 0.714 3.000", "H 0.950 0.086 1.611", "H 3.391 2.670 0.657", "H 2.227 1.801 1.215", "H 2.169 -2.155 -0.936", "H 1.770 0.110 -1.306"], "saddle 3": ["N -1.310 2.207 0.249", "Si -1.383 0.504 0.009", "N -0.774 0.379 -1.737", "N -2.949 -0.135 0.111", "O -0.326 -0.304 0.876", "Si 1.729 0.235 1.512", "O 2.139 -0.895 0.368", "O 3.328 0.472 2.002", "O 1.096 -0.212 2.982", "O 1.404 1.777 0.983", "O -0.221 -2.428 -2.003", "O 1.713 1.898 -1.820", "O -0.616 -2.946 0.681", "H -1.846 2.607 1.019", "H -1.356 2.833 -0.555", "H -1.436 0.737 -2.435", "H 0.126 0.886 -1.877", "H -3.114 -1.134 0.214", "H -3.753 0.343 -0.290", "H 1.372 -1.244 -0.106", "H 3.448 1.144 2.686", "H 0.148 -0.403 2.896", "H 0.462 2.037 0.822", "H -0.597 -0.626 -1.964", "H -0.826 -2.952 -2.550", "H -0.369 -2.740 -1.077", "H 1.800 1.916 -0.841", "H 2.476 1.386 -2.128", "H 0.141 -3.373 1.108", "H -0.506 -1.969 0.863"], "the products' complex": ["N 1.627 2.858 -0.612", "Si 1.283 1.193 -0.485", "N 2.604 0.202 -1.005", "N 0.832 0.948 1.167", "O 0.048 0.626 -1.436", "Si -1.392 -2.175 0.356", "O -1.072 -1.821 -1.207", "O -1.984 -3.704 0.267", "O -0.041 -2.047 1.269", "O -2.544 -1.247 1.046", "O -2.277 1.966 -1.189", "O -1.896 1.365 1.451", "O 2.321 -2.374 0.073", "H 1.008 3.551 -0.197", "H 2.081 3.229 -1.445", "H 2.681 0.055 -2.014", "H 3.526 0.458 -0.649", "H 0.698 -0.025 1.454", "H 1.399 1.428 1.866", "H -0.613 -0.957 -1.365", "H -2.336 -4.107 1.074", "H 0.835 -2.247 0.832", "H -0.803 1.142 -1.421", "H -2.335 -0.301 1.255", "H -3.018 1.451 -1.543", "H -2.313 1.833 -0.211", "H -2.144 1.842 2.257", "H -0.894 1.338 1.429", "H 2.286 -3.004 -0.663", "H 2.433 -1.477 -0.355"], "saddle 4": ["N 0.427 -0.075 -2.417", "Si -0.464 -0.891 -1.117", "N 0.647 -2.036 -0.528", "N -1.899 -1.735 -1.538", "O -0.931 0.319 -0.145", "Si -0.568 1.135 1.272", "O 0.954 0.851 1.977", "O -1.680 2.239 1.898", "O -1.316 -0.147 2.230", "O -2.731 -2.259 1.237", "O 1.977 1.596 -1.295", "O 0.262 2.463 0.348", "O 3.295 0.390 0.652", "H 0.907 -0.709 -3.061", "H -0.162 0.538 -2.989", "H 0.360 -2.714 0.174", "H 1.630 -1.797 -0.422", "H -1.819 -2.543 -2.154", "H -2.717 -1.186 -1.799", "H 0.901 0.128 2.617", "H -1.499 3.161 1.670", "H -1.580 0.129 3.118", "H -2.528 -2.207 0.277", "H -2.244 -1.486 1.619", "H 1.352 0.825 -1.835", "H 3.398 -0.570 0.562", "H 1.295 2.018 -0.619", "H -0.349 2.954 -0.221", "H 2.471 0.515 1.189", "H 2.609 1.096 -0.697"]}, "run_times": ["search by a learned potential (OrbMol-v2) plus a model of solvation (30 atoms): 674 s on 32 vCPUs (Intel Xeon).", "convergence of saddles, with the descents to their ends, by B3LYP-D4 in C-PCM water, in PySCF, 4 runs (30 atoms): 661 to 806 s each on 16 vCPUs (AMD EPYC, Intel Xeon).", "relaxation of the lowest candidates by B3LYP-D4 in C-PCM water, in PySCF, 4 runs (30 atoms): 471 to 611 s each on 16 vCPUs (AMD EPYC).", "vibrations by B3LYP-D4 in C-PCM water, in PySCF, 8 runs (30 atoms): 637 to 1,171 s each on 32 vCPUs (AMD EPYC, Intel Xeon).", "search by a learned potential (OrbMol-v2) plus a model of solvation, 3 runs (12 to 18 atoms): 99 to 287 s each on 16 vCPUs (AMD EPYC).", "relaxation of the lowest candidates by B3LYP-D4 in C-PCM water, in PySCF (18 atoms): 226 s on 8 vCPUs (Intel Xeon).", "vibrations by B3LYP-D4 in C-PCM water, in PySCF (18 atoms): 260 s on 16 vCPUs (Intel Xeon).", "relaxation of the lowest candidates by B3LYP-D4 in C-PCM water, in PySCF, 4 runs (3 to 12 atoms): 17 to 146 s each on 4 vCPUs (AMD EPYC).", "vibrations by B3LYP-D4 in C-PCM water, in PySCF, 4 runs (3 to 12 atoms): 7 to 235 s each on 4 vCPUs (AMD EPYC, Intel Xeon).", "search by a learned potential (OrbMol-v2) plus a model of solvation, 2 runs (3 to 9 atoms): 10 to 208 s each on 4 vCPUs (AMD EPYC).", "def2-TZVPD single points in PySCF, in four functionals in SMD water, and in ωB97M-V also in C-PCM and a vacuum, 8 runs (30 atoms): 474 to 780 s each on 8 vCPUs (AMD EPYC).", "def2-TZVPD single points in PySCF, in four functionals in SMD water, and in ωB97M-V also in C-PCM and a vacuum, 5 runs (3 to 18 atoms): 18 to 283 s each on 4 vCPUs (AMD EPYC, Intel Xeon)."]}